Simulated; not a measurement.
{"formula": "GdCrSO6", "space_group": "P-31c", "property": "refractive index and optical absorption", "method": {"name": "r²SCAN+U by independent particles, moved to HSE06's gap, without excitons, local fields, phonons or spin–orbit coupling", "program": "dft", "known_error": "We have no test on magnets, and in our tests on 54 other crystals with direct gaps over 1.2 eV, it missed the refractive index measured below the gap by 3% on average."}, "notes": ["In a magnet one shift for all transitions is crude, and those within an ion's own shell, which colour many such crystals, are missing. r²SCAN+U misplaces the f levels of Gd, so the transitions from or to them are unreliable.", "The onsets share the error of HSE06's gap. In our tests on 44 magnetic insulators of 3d metals, HSE06 missed the measured gap, mostly an edge of absorption, by 0.7 eV on average, and was usually too wide.", "The remaining notes are on the crystal's structure and ground state.", "In our tests on oxides, the gap in r²SCAN with a U missed measured ones by 0.5 eV on average, and was about as often too wide as too narrow.", "r²SCAN+U can choose the wrong magnetic order, or give one to a crystal that really has none."], "caution": "Some of these results are doubtful; see the notes after them.", "structure": {"cell": {"a": 4.862, "c": 9.633}, "sites": [["Gd", "2b", 0, 0, 0], ["Cr", "2c", "1/3", "2/3", 0.25], ["S", "2d", "2/3", "1/3", 0.25], ["O", "12i", 0.0439, 0.394, 0.6497]], "relaxed_in": "r²SCAN+U (U = 1 eV on Cr)", "starting_structure": "a calculated one from the Open Quantum Materials Database"}, "values": {"refractive_index_at_long_wavelengths": 1.97, "electronic_permittivity": 3.88, "refractive_index_at_589_nm": 2.0, "refractive_index_at_589_nm_by_polarisation": {"across c": 2.03, "along c": 1.95}, "birefringence_at_long_wavelengths": 0.076, "birefringence_at_589_nm": 0.084, "abbe_number": 41, "onset_of_direct_absorption_at_1_per_μm_eV": 4.69, "onset_above_band_gap_eV": 0.07, "onset_of_direct_absorption_at_10_per_μm_eV": 5.33, "direct_absorption_at_589_nm_per_μm": 0, "efficiency_of_an_ideal_solar_cell_0.5_μm_thick_by_direct_absorption_percent": 0.0}, "ground_state": {"method": "r²SCAN+U", "program": "dft", "energy_above_hull_meV_per_atom": 315, "magnetic_order": "antiferromagnetic"}, "notes_on_the_results": {"notes": ["Every transition is moved up by 1.35 eV, which makes the least direct gap 4.61 eV, as in HSE06. That is also its band gap.", "The transition across r²SCAN+U's least direct gap is weak: its Kane energy 2|p|²/m is 0.04 eV, as a mean over polarisations (0.06 across c and 0.00 along c). The first transition at that point whose mean Kane energy is 1 eV or more lies 1.63 eV higher.", "Some polarisation reaches 1 per μm at 4.63 eV, and at 4.89 eV all of them do, a spread of 0.26 eV. By axis, it is first reached at 4.65 eV across c and 4.88 eV along c. In between, the strongest absorption falls back to 2.0 per μm, at 4.71 eV.", "Up to 12 eV, the mean ε₂, smoothed by 0.1 eV, has 6 peaks, of which the lowest in energy and the most prominent are 0.88 at 5.5 eV, 4.5 at 8.2 eV, 3.8 at 9.7 eV and 3.4 at 10.7 eV.", "The order of its spins splits polarisations that the given structure makes alike, so the spread of the onsets is unsure, and the birefringence may owe something to that order."]}, "run_times": {"this_property": ["HSE06 single point with band energies (36 atoms, 16 k-points, bands at 4 k-points, spin-polarised): 2.0 min on 16 vCPUs (Intel Xeon).", "r²SCAN+U single point with independent-particle optics (36 atoms, 128 k-points, 309 bands, k·p interpolation between the k-points, spin-polarised): 4.4 min on 16 vCPUs (Intel Xeon).", "r²SCAN+U single point with independent-particle optics (36 atoms, 128 k-points, 1 k-point for the optics, 121 empty bands, spin-polarised): 1.9 min on 16 vCPUs (Intel Xeon).", "Together these used 2.2 vCPU-hours."]}}